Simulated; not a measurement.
{"series": "A molecule breaks one of a surface atom's bonds (the etchant: H₂; the proton's relay: none; the surface: α-cristobalite SiO₂(101) with 4.9 single silanols per nm²; the site: 1; the atom's end groups at first: F; the kind of bond: one to the solid; the earlier steps' gas: HF)", "what_changes": "the number of earlier steps on that atom", "about": "These values are gathered from the members' own records, and the series may have further members that aren't given here. A pair of members is compared in the methods that have both. The methods disagree on it if two put it in opposite orders, each by more than any stated margin, and it's otherwise too close to tell if one is within that margin. Signs are counted likewise. A percentage is null where the mean size is within the margin. Agreement between methods doesn't show that they're right.", "quantities": [{"quantity": "the barrier from the lowest earlier minimum on the surface to the saddle, in eV", "methods_and_checks": ["Plane-wave PAW DFT on slabs in VASP 6.6.1, with no zero-point terms. A learned potential proposed the structures, r²SCAN+rVV10 converged them, and any other method is a single point on those. Where 17 saddles from the same search were set against experiments, mostly for small molecules on silicon and metals, r²SCAN+rVV10's energy from the gas was off by 0.38 eV on average (70% of their mean size), and too low in 16. Against seven measured activation energies of eliminations from silanes, halodisilanes and germanes in the gas, r²SCAN+rVV10 with zero-point terms was off by 0.18 eV on average (8%), and missed our mark on the changes between like reactions (0.28 eV off, or about 100% of their mean size). On those molecules ωB97M-V (7%) and CCSD(T) (5%) met our marks. The highest step of one atom's removal didn't predict the measured activation energies of eight whole etches of Si and SiO₂, and missed our mark. Three of those, all by halogens or their atoms, had a stage for which no path to a stable product was found, and the other five were off by 0.8 eV on average (about 80%). These checks, and any counts of repeated searches, are from calculations in our DFT code, another code. The quickest 26 of 28 steps that were searched afresh in both codes had the same sort of outcome, though in one a search found only a part of the path. Their r²SCAN+rVV10 barriers and other energies differed by a mean 0.018 eV (under 2%), and by at most 0.05 eV but for two reaction energies (0.13 and 0.28 eV), whose searches probably found different products. The other 2 weren't compared. RPBE has no dispersion term, so can put a state that dispersion binds, as it does a large adsorbed molecule, far too high. The methods' agreement is therefore also counted without it. A value “on a cluster” is a hybrid's on the slab, corrected to the named method on a cluster that is cut from it, and so isn't independent of that hybrid's."], "members": [{"member": "0, (*O)₃SiF, bond to *O (a back bond)", "r²SCAN+rVV10": 2.52, "CCSD(T) on a cluster": 2.8, "HSE06-D3(BJ)": 2.51, "rev-vdW-DF2": 2.45, "RPBE": 2.56, "ωB97M-V on a cluster": 2.65}, {"member": "1, (*O)₂SiF₂, bond to *O (a back bond)", "r²SCAN+rVV10": 2.29, "CCSD(T) on a cluster": 2.6, "HSE06-D3(BJ)": 2.31, "rev-vdW-DF2": 2.27, "RPBE": 2.47, "ωB97M-V on a cluster": 2.43}, {"member": "2, (*O)SiF₃, bond to *O (a back bond)", "r²SCAN+rVV10": 2.23, "CCSD(T) on a cluster": 2.59, "HSE06-D3(BJ)": 2.29, "rev-vdW-DF2": 2.22, "RPBE": 2.67, "ωB97M-V on a cluster": 2.42}], "agreement": {"margin": 0.03, "all methods but CCSD(T) on a cluster and RPBE and ωB97M-V on a cluster": {"on_each_member's_sign": {"agree": 3, "disagree": 0}, "on_each_pair's_order": {"agree": 2, "disagree": 0, "too_close_to_tell": 1}}, "all methods": {"on_each_member's_sign": {"agree": 3, "disagree": 0}, "on_each_pair's_order": {"agree": 1, "disagree": 2}}, "HSE06-D3(BJ) against r²SCAN+rVV10": {"on_each_member's_sign": {"agree": 3, "disagree": 0}, "on_each_pair's_order": {"agree": 2, "disagree": 0, "too_close_to_tell": 1}, "mean_difference": 0.0233, "mean_absolute_difference_as_percent_of_the_mean_size": 1.3, "mean_absolute_difference_in_changes_between_members_as_percent_of_their_mean_size": 24.1}, "rev-vdW-DF2 against r²SCAN+rVV10": {"on_each_member's_sign": {"agree": 3, "disagree": 0}, "on_each_pair's_order": {"agree": 3, "disagree": 0}, "mean_difference": -0.0333, "mean_absolute_difference_as_percent_of_the_mean_size": 1.4, "mean_absolute_difference_in_changes_between_members_as_percent_of_their_mean_size": 20.7}, "CCSD(T) on a cluster against r²SCAN+rVV10": {"on_each_member's_sign": {"agree": 3, "disagree": 0}, "on_each_pair's_order": {"agree": 2, "disagree": 0, "too_close_to_tell": 1}, "mean_difference": 0.317, "mean_absolute_difference_as_percent_of_the_mean_size": 13.5, "mean_absolute_difference_in_changes_between_members_as_percent_of_their_mean_size": 27.6}, "RPBE against r²SCAN+rVV10": {"on_each_member's_sign": {"agree": 3, "disagree": 0}, "on_each_pair's_order": {"agree": 1, "disagree": 2}, "mean_difference": 0.22, "mean_absolute_difference_as_percent_of_the_mean_size": 9.4, "mean_absolute_difference_in_changes_between_members_as_percent_of_their_mean_size": 137.9}, "ωB97M-V on a cluster against r²SCAN+rVV10": {"on_each_member's_sign": {"agree": 3, "disagree": 0}, "on_each_pair's_order": {"agree": 2, "disagree": 0, "too_close_to_tell": 1}, "mean_difference": 0.153, "mean_absolute_difference_as_percent_of_the_mean_size": 6.5, "mean_absolute_difference_in_changes_between_members_as_percent_of_their_mean_size": 20.7}}}, {"quantity": "the largest rise on the whole way from the reactants to the products, any desorption included, in eV", "methods_and_checks": ["Plane-wave PAW DFT on slabs in VASP 6.6.1, with no zero-point terms. A learned potential proposed the structures, r²SCAN+rVV10 converged them, and any other method is a single point on those. Where 17 saddles from the same search were set against experiments, mostly for small molecules on silicon and metals, r²SCAN+rVV10's energy from the gas was off by 0.38 eV on average (70% of their mean size), and too low in 16. Against seven measured activation energies of eliminations from silanes, halodisilanes and germanes in the gas, r²SCAN+rVV10 with zero-point terms was off by 0.18 eV on average (8%), and missed our mark on the changes between like reactions (0.28 eV off, or about 100% of their mean size). On those molecules ωB97M-V (7%) and CCSD(T) (5%) met our marks. The highest step of one atom's removal didn't predict the measured activation energies of eight whole etches of Si and SiO₂, and missed our mark. Three of those, all by halogens or their atoms, had a stage for which no path to a stable product was found, and the other five were off by 0.8 eV on average (about 80%). These checks, and any counts of repeated searches, are from calculations in our DFT code, another code. The quickest 26 of 28 steps that were searched afresh in both codes had the same sort of outcome, though in one a search found only a part of the path. Their r²SCAN+rVV10 barriers and other energies differed by a mean 0.018 eV (under 2%), and by at most 0.05 eV but for two reaction energies (0.13 and 0.28 eV), whose searches probably found different products. The other 2 weren't compared. RPBE has no dispersion term, so can put a state that dispersion binds, as it does a large adsorbed molecule, far too high. The methods' agreement is therefore also counted without it. A value “on a cluster” is a hybrid's on the slab, corrected to the named method on a cluster that is cut from it, and so isn't independent of that hybrid's."], "members": [{"member": "0, (*O)₃SiF, bond to *O (a back bond)", "r²SCAN+rVV10": 2.52, "CCSD(T) on a cluster": 2.8, "HSE06-D3(BJ)": 2.51, "rev-vdW-DF2": 2.45, "RPBE": 2.56, "ωB97M-V on a cluster": 2.65}, {"member": "1, (*O)₂SiF₂, bond to *O (a back bond)", "r²SCAN+rVV10": 2.29, "CCSD(T) on a cluster": 2.6, "HSE06-D3(BJ)": 2.31, "rev-vdW-DF2": 2.27, "RPBE": 2.47, "ωB97M-V on a cluster": 2.43}, {"member": "2, (*O)SiF₃, bond to *O (a back bond)", "r²SCAN+rVV10": 2.23, "CCSD(T) on a cluster": 2.59, "HSE06-D3(BJ)": 2.29, "rev-vdW-DF2": 2.22, "RPBE": 2.77, "ωB97M-V on a cluster": 2.42}], "agreement": {"margin": 0.03, "all methods but CCSD(T) on a cluster and RPBE and ωB97M-V on a cluster": {"on_each_member's_sign": {"agree": 3, "disagree": 0}, "on_each_pair's_order": {"agree": 2, "disagree": 0, "too_close_to_tell": 1}}, "all methods": {"on_each_member's_sign": {"agree": 3, "disagree": 0}, "on_each_pair's_order": {"agree": 1, "disagree": 2}}, "HSE06-D3(BJ) against r²SCAN+rVV10": {"on_each_member's_sign": {"agree": 3, "disagree": 0}, "on_each_pair's_order": {"agree": 2, "disagree": 0, "too_close_to_tell": 1}, "mean_difference": 0.0233, "mean_absolute_difference_as_percent_of_the_mean_size": 1.3, "mean_absolute_difference_in_changes_between_members_as_percent_of_their_mean_size": 24.1}, "rev-vdW-DF2 against r²SCAN+rVV10": {"on_each_member's_sign": {"agree": 3, "disagree": 0}, "on_each_pair's_order": {"agree": 3, "disagree": 0}, "mean_difference": -0.0333, "mean_absolute_difference_as_percent_of_the_mean_size": 1.4, "mean_absolute_difference_in_changes_between_members_as_percent_of_their_mean_size": 20.7}, "CCSD(T) on a cluster against r²SCAN+rVV10": {"on_each_member's_sign": {"agree": 3, "disagree": 0}, "on_each_pair's_order": {"agree": 2, "disagree": 0, "too_close_to_tell": 1}, "mean_difference": 0.317, "mean_absolute_difference_as_percent_of_the_mean_size": 13.5, "mean_absolute_difference_in_changes_between_members_as_percent_of_their_mean_size": 27.6}, "RPBE against r²SCAN+rVV10": {"on_each_member's_sign": {"agree": 3, "disagree": 0}, "on_each_pair's_order": {"agree": 1, "disagree": 2}, "mean_difference": 0.253, "mean_absolute_difference_as_percent_of_the_mean_size": 10.8, "mean_absolute_difference_in_changes_between_members_as_percent_of_their_mean_size": 172.4}, "ωB97M-V on a cluster against r²SCAN+rVV10": {"on_each_member's_sign": {"agree": 3, "disagree": 0}, "on_each_pair's_order": {"agree": 2, "disagree": 0, "too_close_to_tell": 1}, "mean_difference": 0.153, "mean_absolute_difference_as_percent_of_the_mean_size": 6.5, "mean_absolute_difference_in_changes_between_members_as_percent_of_their_mean_size": 20.7}}}, {"quantity": "the saddle's energy from the gas, in eV", "methods_and_checks": ["Plane-wave PAW DFT on slabs in VASP 6.6.1, with no zero-point terms. A learned potential proposed the structures, r²SCAN+rVV10 converged them, and any other method is a single point on those. Where 17 saddles from the same search were set against experiments, mostly for small molecules on silicon and metals, r²SCAN+rVV10's energy from the gas was off by 0.38 eV on average (70% of their mean size), and too low in 16. Against seven measured activation energies of eliminations from silanes, halodisilanes and germanes in the gas, r²SCAN+rVV10 with zero-point terms was off by 0.18 eV on average (8%), and missed our mark on the changes between like reactions (0.28 eV off, or about 100% of their mean size). On those molecules ωB97M-V (7%) and CCSD(T) (5%) met our marks. The highest step of one atom's removal didn't predict the measured activation energies of eight whole etches of Si and SiO₂, and missed our mark. Three of those, all by halogens or their atoms, had a stage for which no path to a stable product was found, and the other five were off by 0.8 eV on average (about 80%). These checks, and any counts of repeated searches, are from calculations in our DFT code, another code. The quickest 26 of 28 steps that were searched afresh in both codes had the same sort of outcome, though in one a search found only a part of the path. Their r²SCAN+rVV10 barriers and other energies differed by a mean 0.018 eV (under 2%), and by at most 0.05 eV but for two reaction energies (0.13 and 0.28 eV), whose searches probably found different products. The other 2 weren't compared. RPBE has no dispersion term, so can put a state that dispersion binds, as it does a large adsorbed molecule, far too high. The methods' agreement is therefore also counted without it. A value “on a cluster” is a hybrid's on the slab, corrected to the named method on a cluster that is cut from it, and so isn't independent of that hybrid's."], "members": [{"member": "0, (*O)₃SiF, bond to *O (a back bond)", "r²SCAN+rVV10": 2.45, "CCSD(T) on a cluster": 2.73, "HSE06-D3(BJ)": 2.43, "rev-vdW-DF2": 2.38, "RPBE": 2.58, "ωB97M-V on a cluster": 2.58}, {"member": "1, (*O)₂SiF₂, bond to *O (a back bond)", "r²SCAN+rVV10": 2.2, "CCSD(T) on a cluster": 2.5, "HSE06-D3(BJ)": 2.2, "rev-vdW-DF2": 2.17, "RPBE": 2.48, "ωB97M-V on a cluster": 2.33}, {"member": "2, (*O)SiF₃, bond to *O (a back bond)", "r²SCAN+rVV10": 2.16, "CCSD(T) on a cluster": 2.51, "HSE06-D3(BJ)": 2.21, "rev-vdW-DF2": 2.18, "RPBE": 2.77, "ωB97M-V on a cluster": 2.34}], "agreement": {"margin": 0.03, "all methods but CCSD(T) on a cluster and RPBE and ωB97M-V on a cluster": {"on_each_member's_sign": {"agree": 3, "disagree": 0}, "on_each_pair's_order": {"agree": 2, "disagree": 0, "too_close_to_tell": 1}}, "all methods": {"on_each_member's_sign": {"agree": 3, "disagree": 0}, "on_each_pair's_order": {"agree": 1, "disagree": 2}}, "HSE06-D3(BJ) against r²SCAN+rVV10": {"on_each_member's_sign": {"agree": 3, "disagree": 0}, "on_each_pair's_order": {"agree": 2, "disagree": 0, "too_close_to_tell": 1}, "mean_difference": 0.01, "mean_absolute_difference_as_percent_of_the_mean_size": 1.0, "mean_absolute_difference_in_changes_between_members_as_percent_of_their_mean_size": 24.1}, "rev-vdW-DF2 against r²SCAN+rVV10": {"on_each_member's_sign": {"agree": 3, "disagree": 0}, "on_each_pair's_order": {"agree": 2, "disagree": 0, "too_close_to_tell": 1}, "mean_difference": -0.0267, "mean_absolute_difference_as_percent_of_the_mean_size": 1.8, "mean_absolute_difference_in_changes_between_members_as_percent_of_their_mean_size": 31.0}, "CCSD(T) on a cluster against r²SCAN+rVV10": {"on_each_member's_sign": {"agree": 3, "disagree": 0}, "on_each_pair's_order": {"agree": 2, "disagree": 0, "too_close_to_tell": 1}, "mean_difference": 0.31, "mean_absolute_difference_as_percent_of_the_mean_size": 13.7, "mean_absolute_difference_in_changes_between_members_as_percent_of_their_mean_size": 24.1}, "RPBE against r²SCAN+rVV10": {"on_each_member's_sign": {"agree": 3, "disagree": 0}, "on_each_pair's_order": {"agree": 1, "disagree": 2}, "mean_difference": 0.34, "mean_absolute_difference_as_percent_of_the_mean_size": 15.0, "mean_absolute_difference_in_changes_between_members_as_percent_of_their_mean_size": 165.5}, "ωB97M-V on a cluster against r²SCAN+rVV10": {"on_each_member's_sign": {"agree": 3, "disagree": 0}, "on_each_pair's_order": {"agree": 2, "disagree": 0, "too_close_to_tell": 1}, "mean_difference": 0.147, "mean_absolute_difference_as_percent_of_the_mean_size": 6.5, "mean_absolute_difference_in_changes_between_members_as_percent_of_their_mean_size": 17.2}}}, {"quantity": "the adsorption energy, in eV", "methods_and_checks": ["Plane-wave PAW DFT on slabs in VASP 6.6.1, with no zero-point terms. A learned potential proposed the structures, r²SCAN+rVV10 converged them, and any other method is a single point on those. Where 17 saddles from the same search were set against experiments, mostly for small molecules on silicon and metals, r²SCAN+rVV10's energy from the gas was off by 0.38 eV on average (70% of their mean size), and too low in 16. Against seven measured activation energies of eliminations from silanes, halodisilanes and germanes in the gas, r²SCAN+rVV10 with zero-point terms was off by 0.18 eV on average (8%), and missed our mark on the changes between like reactions (0.28 eV off, or about 100% of their mean size). On those molecules ωB97M-V (7%) and CCSD(T) (5%) met our marks. The highest step of one atom's removal didn't predict the measured activation energies of eight whole etches of Si and SiO₂, and missed our mark. Three of those, all by halogens or their atoms, had a stage for which no path to a stable product was found, and the other five were off by 0.8 eV on average (about 80%). These checks, and any counts of repeated searches, are from calculations in our DFT code, another code. The quickest 26 of 28 steps that were searched afresh in both codes had the same sort of outcome, though in one a search found only a part of the path. Their r²SCAN+rVV10 barriers and other energies differed by a mean 0.018 eV (under 2%), and by at most 0.05 eV but for two reaction energies (0.13 and 0.28 eV), whose searches probably found different products. The other 2 weren't compared. RPBE has no dispersion term, so can put a state that dispersion binds, as it does a large adsorbed molecule, far too high. The methods' agreement is therefore also counted without it. A value “on a cluster” is a hybrid's on the slab, corrected to the named method on a cluster that is cut from it, and so isn't independent of that hybrid's."], "members": [{"member": "0, (*O)₃SiF, bond to *O (a back bond)", "r²SCAN+rVV10": -0.07, "CCSD(T) on a cluster": -0.07, "HSE06-D3(BJ)": -0.08, "rev-vdW-DF2": -0.07, "RPBE": 0.02, "ωB97M-V on a cluster": -0.08}, {"member": "1, (*O)₂SiF₂, bond to *O (a back bond)", "r²SCAN+rVV10": -0.09, "CCSD(T) on a cluster": -0.1, "HSE06-D3(BJ)": -0.11, "rev-vdW-DF2": -0.1, "RPBE": 0.01, "ωB97M-V on a cluster": -0.1}, {"member": "2, (*O)SiF₃, bond to *O (a back bond)", "r²SCAN+rVV10": -0.06, "CCSD(T) on a cluster": -0.08, "HSE06-D3(BJ)": -0.08, "rev-vdW-DF2": -0.05, "RPBE": 0.11, "ωB97M-V on a cluster": -0.08}], "agreement": {"margin": 0.03, "all methods but CCSD(T) on a cluster and RPBE and ωB97M-V on a cluster": {"on_each_member's_sign": {"agree": 3, "disagree": 0}, "on_each_pair's_order": {"agree": 0, "disagree": 0, "too_close_to_tell": 3}}, "all methods": {"on_each_member's_sign": {"agree": 0, "disagree": 1, "too_close_to_tell": 2}, "on_each_pair's_order": {"agree": 0, "disagree": 0, "too_close_to_tell": 3}}, "HSE06-D3(BJ) against r²SCAN+rVV10": {"on_each_member's_sign": {"agree": 3, "disagree": 0}, "on_each_pair's_order": {"agree": 0, "disagree": 0, "too_close_to_tell": 3}, "mean_difference": -0.0167, "mean_absolute_difference_as_percent_of_the_mean_size": 22.7, "mean_absolute_difference_in_changes_between_members_as_percent_of_their_mean_size": null}, "rev-vdW-DF2 against r²SCAN+rVV10": {"on_each_member's_sign": {"agree": 3, "disagree": 0}, "on_each_pair's_order": {"agree": 0, "disagree": 0, "too_close_to_tell": 3}, "mean_difference": 0.0, "mean_absolute_difference_as_percent_of_the_mean_size": 9.1, "mean_absolute_difference_in_changes_between_members_as_percent_of_their_mean_size": null}, "CCSD(T) on a cluster against r²SCAN+rVV10": {"on_each_member's_sign": {"agree": 3, "disagree": 0}, "on_each_pair's_order": {"agree": 0, "disagree": 0, "too_close_to_tell": 3}, "mean_difference": -0.01, "mean_absolute_difference_as_percent_of_the_mean_size": 13.6, "mean_absolute_difference_in_changes_between_members_as_percent_of_their_mean_size": null}, "RPBE against r²SCAN+rVV10": {"on_each_member's_sign": {"agree": 0, "disagree": 1, "too_close_to_tell": 2}, "on_each_pair's_order": {"agree": 0, "disagree": 0, "too_close_to_tell": 3}, "mean_difference": 0.12, "mean_absolute_difference_as_percent_of_the_mean_size": 163.6, "mean_absolute_difference_in_changes_between_members_as_percent_of_their_mean_size": null}, "ωB97M-V on a cluster against r²SCAN+rVV10": {"on_each_member's_sign": {"agree": 3, "disagree": 0}, "on_each_pair's_order": {"agree": 0, "disagree": 0, "too_close_to_tell": 3}, "mean_difference": -0.0133, "mean_absolute_difference_as_percent_of_the_mean_size": 18.2, "mean_absolute_difference_in_changes_between_members_as_percent_of_their_mean_size": null}}}, {"quantity": "the reaction energy, in eV", "methods_and_checks": ["Plane-wave PAW DFT on slabs in VASP 6.6.1, with no zero-point terms. A learned potential proposed the structures, r²SCAN+rVV10 converged them, and any other method is a single point on those. Where 17 saddles from the same search were set against experiments, mostly for small molecules on silicon and metals, r²SCAN+rVV10's energy from the gas was off by 0.38 eV on average (70% of their mean size), and too low in 16. Against seven measured activation energies of eliminations from silanes, halodisilanes and germanes in the gas, r²SCAN+rVV10 with zero-point terms was off by 0.18 eV on average (8%), and missed our mark on the changes between like reactions (0.28 eV off, or about 100% of their mean size). On those molecules ωB97M-V (7%) and CCSD(T) (5%) met our marks. The highest step of one atom's removal didn't predict the measured activation energies of eight whole etches of Si and SiO₂, and missed our mark. Three of those, all by halogens or their atoms, had a stage for which no path to a stable product was found, and the other five were off by 0.8 eV on average (about 80%). These checks, and any counts of repeated searches, are from calculations in our DFT code, another code. The quickest 26 of 28 steps that were searched afresh in both codes had the same sort of outcome, though in one a search found only a part of the path. Their r²SCAN+rVV10 barriers and other energies differed by a mean 0.018 eV (under 2%), and by at most 0.05 eV but for two reaction energies (0.13 and 0.28 eV), whose searches probably found different products. The other 2 weren't compared. RPBE has no dispersion term, so can put a state that dispersion binds, as it does a large adsorbed molecule, far too high. The methods' agreement is therefore also counted without it. A value “on a cluster” is a hybrid's on the slab, corrected to the named method on a cluster that is cut from it, and so isn't independent of that hybrid's."], "members": [{"member": "0, (*O)₃SiF, bond to *O (a back bond)", "note": "It's to the lowest product found, which is at another bond or site than the path. The path's own is +1.42 eV in r²SCAN+rVV10.", "r²SCAN+rVV10": 0.99, "HSE06-D3(BJ)": 0.93, "rev-vdW-DF2": 0.94, "RPBE": 1.09}, {"member": "1, (*O)₂SiF₂, bond to *O (a back bond)", "r²SCAN+rVV10": 0.94, "CCSD(T) on a cluster": 0.98, "HSE06-D3(BJ)": 0.85, "rev-vdW-DF2": 0.89, "RPBE": 1.01, "ωB97M-V on a cluster": 0.91}, {"member": "2, (*O)SiF₃, bond to *O (a back bond)", "r²SCAN+rVV10": 1.21, "CCSD(T) on a cluster": 1.24, "HSE06-D3(BJ)": 1.11, "rev-vdW-DF2": 1.05, "RPBE": 0.64, "ωB97M-V on a cluster": 1.2}], "agreement": {"margin": 0.03, "all methods but RPBE and CCSD(T) on a cluster and ωB97M-V on a cluster": {"on_each_member's_sign": {"agree": 3, "disagree": 0}, "on_each_pair's_order": {"agree": 3, "disagree": 0}}, "all methods": {"on_each_member's_sign": {"agree": 3, "disagree": 0}, "on_each_pair's_order": {"agree": 1, "disagree": 2}}, "HSE06-D3(BJ) against r²SCAN+rVV10": {"on_each_member's_sign": {"agree": 3, "disagree": 0}, "on_each_pair's_order": {"agree": 3, "disagree": 0}, "mean_difference": -0.0833, "mean_absolute_difference_as_percent_of_the_mean_size": 8.0, "mean_absolute_difference_in_changes_between_members_as_percent_of_their_mean_size": 14.8}, "rev-vdW-DF2 against r²SCAN+rVV10": {"on_each_member's_sign": {"agree": 3, "disagree": 0}, "on_each_pair's_order": {"agree": 3, "disagree": 0}, "mean_difference": -0.0867, "mean_absolute_difference_as_percent_of_the_mean_size": 8.3, "mean_absolute_difference_in_changes_between_members_as_percent_of_their_mean_size": 40.7}, "RPBE against r²SCAN+rVV10": {"on_each_member's_sign": {"agree": 3, "disagree": 0}, "on_each_pair's_order": {"agree": 1, "disagree": 2}, "mean_difference": -0.133, "mean_absolute_difference_as_percent_of_the_mean_size": 23.6, "mean_absolute_difference_in_changes_between_members_as_percent_of_their_mean_size": 248.1}, "CCSD(T) on a cluster against r²SCAN+rVV10": {"on_each_member's_sign": {"agree": 2, "disagree": 0}, "on_each_pair's_order": {"agree": 1, "disagree": 0}, "mean_difference": 0.035, "mean_absolute_difference_as_percent_of_the_mean_size": 3.3, "mean_absolute_difference_in_changes_between_members_as_percent_of_their_mean_size": 3.7}, "ωB97M-V on a cluster against r²SCAN+rVV10": {"on_each_member's_sign": {"agree": 2, "disagree": 0}, "on_each_pair's_order": {"agree": 1, "disagree": 0}, "mean_difference": -0.02, "mean_absolute_difference_as_percent_of_the_mean_size": 1.9, "mean_absolute_difference_in_changes_between_members_as_percent_of_their_mean_size": 7.4}}}]}